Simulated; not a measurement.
{"formula": "CuP10", "space_group": "P-1", "property": "point defect", "of": {"defect": "Ge on P's site", "site": ["P", "2i", 0.5002, 0.6278, 0.2487]}, "method": {"name": "HSE06 supercell at one k-point, with the atoms held where r²SCAN+rVV10 left them after a search in PBEsol, and corrected for its size", "program": "VASP 6.6.1, with our DFT code for the band gap and the permittivities, and pydefect 0.10.1 for the correction"}, "notes": ["Only the nearest neighbours are listed, so longer bonds may be left out.", "The remaining notes are on the crystal's structure and ground state.", "The gap in r²SCAN+rVV10 is typically 20 to 30% too narrow, by our tests."], "caution": "Some of these results are doubtful; see the notes after them.", "structure": {"cell": {"a": 7.114, "b": 11.495, "c": 11.83, "alpha": 68.08, "beta": 83.5, "gamma": 84.02}, "sites": [["Cu", "2i", 0.2294, 0.1176, 0.468], ["Cu", "2i", 0.2262, 0.823, 0.7524], ["P", "2i", 0.0542, 0.3203, 0.9201], ["P", "2i", 0.0547, 0.5482, 0.6916], ["P", "2i", 0.0619, 0.8305, 0.462], ["P", "2i", 0.0672, 0.1018, 0.2005], ["P", "2i", 0.1626, 0.8968, 0.2638], ["P", "2i", 0.1672, 0.6307, 0.5004], ["P", "2i", 0.1725, 0.1276, 0.0086], ["P", "2i", 0.1848, 0.355, 0.7338], ["P", "2i", 0.2258, 0.4393, 0.9776], ["P", "2i", 0.2491, 0.2044, 0.259], ["P", "2i", 0.2504, 0.9054, 0.5453], ["P", "2i", 0.239, 0.6117, 0.795], ["P", "2i", 0.4796, 0.4271, 0.2918], ["P", "2i", 0.4892, 0.6497, 0.0567], ["P", "2i", 0.4766, 0.9063, 0.2677], ["P", "2i", 0.4881, 0.1594, 0.5327], ["P", "2i", 0.4794, 0.6381, 0.5127], ["P", "2i", 0.4849, 0.1471, 0.0131], ["P", "2i", 0.4925, 0.8862, 0.7923], ["P", "2i", 0.5002, 0.6278, 0.2487]], "relaxed_in": "r²SCAN+rVV10", "starting_structure": "a calculated one from the Materials Project"}, "values": {"host_band_gap_eV": 1.67, "stable_charges": null, "transition_levels": [{"charges": "+1/0", "above_valence_band_eV": null, "below_conduction_band_eV": null}, {"charges": "0/-1", "above_valence_band_eV": null, "below_conduction_band_eV": null}]}, "ground_state": {"method": "r²SCAN+rVV10", "program": "our DFT code", "energy_above_hull_meV_per_atom": 0, "magnetic_order": "none"}, "notes_on_the_results": {"notes": ["Charges from +1 to −1 were calculated, in a supercell of 88 atoms whose images lie 12.9 Å apart. There, at one mean-value k-point, away from Γ, VASP relaxed eleven defect structures with PBEsol, and then, with r²SCAN+rVV10, the best at each charge that the defect held. A relaxation stops, often at its first step in the second functional, once it is predicted to gain under 4 meV more in the first or 8 meV in the second, and that gain is counted. One that runs out of steps may have up to 50 meV left. The size correction (after Kumagai and Oba) uses a static permittivity of 7.8 to 12.4 by axis. Of three sites it is on the one that is lowest at a charge of −1, by 0.05 and 0.77 eV in PBEsol. Its other charges were started only there, and on another site its levels may differ. Of the 20 sites that P has, only three were calculated.", "VASP then ran HSE06 on three of the defect's structures and on the perfect cell, with the atoms held. Those are the states that were stable in r²SCAN or might become so, and the hybrid hasn't tested any other charge. The valence-band top is the perfect cell's highest level, moved by r²SCAN's step from its k-point to the true top, and the gap of 1.7 eV is HSE06's by our DFT code.", "A carrier is widely spread in the hybrid. In so small a cell its exchange with itself and the size correction then make its level too deep, so that isn't settled. In our tests such acceptors came out 0.15 to 0.35 eV deeper than measured.", "As the Fermi level rises through the gap, the defect's charge seems to go from +1 to 0, then −1. (+1/0) isn't settled, and came out 0.22 eV above the valence-band top and 1.45 eV below the conduction-band bottom. (0/−1) isn't settled, and came out 0.56 eV above the valence-band top and 1.12 eV below the conduction-band bottom.", "Counting from the valence-band top, the study from r²SCAN+rVV10's energies, in the same gap, has (+1/0) at 0.16 eV; (0/−1) shallow, about 0.21 eV from the valence-band top by a hydrogen-like model.", "At a charge of −1, it has 3 P at 2.36 to 2.49 Å, where P had 3 P at 2.19 to 2.31 Å, and lies 0.3 Å off the site. At a charge of 0, with one unpaired electron and 31% of the atoms' spin on one Ge and one P, it has 3 P at 2.37 to 2.47 Å, where P had 3 P at 2.19 to 2.31 Å, and lies 0.3 Å off the site. At a charge of +1, it has 5 P at 2.38 to 2.87 Å, where P had 3 P at 2.19 to 2.31 Å, and lies 0.4 Å off the site.", "At a charge of +1 and 0 a carrier has a wide orbital, which in so small a cell gains up to 0.07 eV too much by exchange with itself, so it may be bound that much less."], "on_the_method": {"known_error": "Only two deep acceptors' levels were checked, which were 0.06 and 0.13 eV deeper than measured."}}, "run_times": {"this_property": ["Our DFT code, r²SCAN single point, 2 runs (44 atoms): 15 s (12 k-points) and 27 s (54 k-points) on 16 vCPUs (AMD EPYC).", "Our DFT code, r²SCAN single point with band energies, 3 runs (44 atoms, 12 k-points): from 28 s (bands at 45 k-points) to 51 s (bands at 84 k-points) on 16 vCPUs (AMD EPYC), summing to 1.9 min.", "Our DFT code, HSE06 single point with band energies (44 atoms, 8 k-points, bands at 5 k-points): 7.0 min on 32 vCPUs (AMD EPYC).", "Our DFT code, r²SCAN single point with band energies (44 atoms, 24 k-points, bands at 4 k-points): 15 s on 16 vCPUs (AMD EPYC).", "Our DFT code, r²SCAN DFPT Γ-point phonons, permittivity and Born charges with their ground state (44 atoms, 36 k-points, further k-points of its own for the field's response): 10 min on 16 vCPUs (AMD EPYC).", "pydefect, finite-size charge corrections, 12 runs: 2 to 3 s each on 4 vCPUs (AMD EPYC), summing to 28 s.", "Its runs, timed or not, include those on the perfect crystal, and the semilocal search for the defect's structures."]}}